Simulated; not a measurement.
{"series": "Ge in conducting nitrides, on a metal's site", "what_changes": "the host", "about": "These values are gathered from the members' own records, and the series may have further members that aren't given here. A pair of members is compared in the methods that have both. The methods disagree on it if two put it in opposite orders, each by more than any stated margin, and it's otherwise too close to tell if one is within that margin. Signs are counted likewise. A percentage is null where the mean size is within the margin. Agreement between methods doesn't show that they're right.", "quantities": [{"quantity": "the solution energy from the guest's element, with the replaced atom going to its own pure element, in eV", "methods_and_checks": ["Calculated in the DFT code at 0 K, at r²SCAN's structures, which began from a learned potential's search. The other methods are single points. These solution energies haven't been checked against measurements."], "members": [{"member": "Ti₂AlN (Al site)", "r²SCAN": -0.14, "PBEsol": -0.36, "RPBE": -0.14, "optB86b-vdW": -0.28}, {"member": "Ti₂AlN (Ti site)", "r²SCAN": 3.78, "PBEsol": 3.66, "RPBE": 3.44, "optB86b-vdW": 3.58}, {"member": "Ti₂N (Ti site)", "r²SCAN": 3.83, "PBEsol": 3.52, "RPBE": 3.45, "optB86b-vdW": 3.52}, {"member": "ordered Ti₂CN (Ti site)", "r²SCAN": 5.92, "PBEsol": 5.55, "RPBE": 5.48, "optB86b-vdW": 5.66}, {"member": "V₂N (V site)", "r²SCAN": 3.69, "PBEsol": 3.35, "RPBE": 3.34, "optB86b-vdW": 3.42}, {"member": "hexagonal VN (V site)", "r²SCAN": 5.88, "PBEsol": 5.43, "RPBE": 5.36, "optB86b-vdW": 5.54}, {"member": "ZrN (Zr site)", "r²SCAN": 5.7, "PBEsol": 5.36, "RPBE": 5.03, "optB86b-vdW": 5.28}, {"member": "Nb₂N (Nb site)", "r²SCAN": 3.12, "PBEsol": 2.86, "RPBE": 2.82, "optB86b-vdW": 2.9}, {"member": "Nb₄N₃ (Nb site)", "r²SCAN": 3.02, "PBEsol": 3.12, "RPBE": 2.75, "optB86b-vdW": 3.01}, {"member": "hexagonal NbN (Nb site)", "r²SCAN": 4.96, "PBEsol": 4.37, "RPBE": 4.3, "optB86b-vdW": 4.46}, {"member": "orthorhombic MoN (Mo site)", "note": "Its own record lists a doubt.", "r²SCAN": 3.7, "PBEsol": 3.4, "RPBE": 3.33, "optB86b-vdW": 3.44}, {"member": "tetragonal Mo₂N (Mo site)", "note": "Its own record lists a doubt.", "r²SCAN": 1.39, "PBEsol": 1.31, "RPBE": 1.21, "optB86b-vdW": 1.3}, {"member": "HfN (Hf site)", "r²SCAN": 5.53, "PBEsol": 5.19, "RPBE": 4.76, "optB86b-vdW": 5.09}, {"member": "Ta₂N (Ta site)", "r²SCAN": 3.5, "PBEsol": 3.17, "RPBE": 3.11, "optB86b-vdW": 3.2}, {"member": "Ta₄N₅ (Ta site)", "r²SCAN": 4.64, "PBEsol": 4.58, "RPBE": 4.44, "optB86b-vdW": 4.61}, {"member": "Ta₅N₆ (Ta site)", "note": "Its own record lists a doubt.", "r²SCAN": 3.78, "PBEsol": 3.58, "RPBE": 3.44, "optB86b-vdW": 3.62}, {"member": "ordered Ta₄N₃ (Ta site)", "note": "Its own record lists a doubt.", "r²SCAN": 2.33, "PBEsol": 2.57, "RPBE": 2.1, "optB86b-vdW": 2.42}, {"member": "ordered TiTaN₂ (Ta site)", "r²SCAN": 3.97, "PBEsol": 3.91, "RPBE": 3.73, "optB86b-vdW": 3.92}, {"member": "ordered TiTaN₂ (Ti site)", "r²SCAN": 5.6, "PBEsol": 5.4, "RPBE": 5.19, "optB86b-vdW": 5.44}, {"member": "ε-TaN (Ta site)", "note": "Its own record lists a doubt.", "r²SCAN": 3.9, "PBEsol": 3.36, "RPBE": 3.34, "optB86b-vdW": 3.42}, {"member": "θ-TaN (Ta site)", "r²SCAN": 4.92, "PBEsol": 4.32, "RPBE": 4.2, "optB86b-vdW": 4.4}, {"member": "NbO-type WN (W site)", "r²SCAN": 4.13, "PBEsol": 3.8, "RPBE": 3.84, "optB86b-vdW": 3.87}, {"member": "tetragonal W₂N (W site)", "note": "Its own record lists a doubt.", "r²SCAN": 1.58, "PBEsol": 1.35, "RPBE": 1.28, "optB86b-vdW": 1.38}], "agreement": {"margin": 0.05, "all methods": {"on_each_member's_sign": {"agree": 23, "disagree": 0}, "on_each_pair's_order": {"agree": 234, "disagree": 8, "too_close_to_tell": 11}}, "PBEsol against r²SCAN": {"on_each_member's_sign": {"agree": 23, "disagree": 0}, "on_each_pair's_order": {"agree": 234, "disagree": 7, "too_close_to_tell": 12}, "mean_difference": -0.258, "mean_absolute_difference_as_percent_of_the_mean_size": 7.4, "mean_absolute_difference_in_changes_between_members_as_percent_of_their_mean_size": 13.3}, "RPBE against r²SCAN": {"on_each_member's_sign": {"agree": 23, "disagree": 0}, "on_each_pair's_order": {"agree": 239, "disagree": 6, "too_close_to_tell": 8}, "mean_difference": -0.388, "mean_absolute_difference_as_percent_of_the_mean_size": 10.0, "mean_absolute_difference_in_changes_between_members_as_percent_of_their_mean_size": 12.4}, "optB86b-vdW against r²SCAN": {"on_each_member's_sign": {"agree": 23, "disagree": 0}, "on_each_pair's_order": {"agree": 237, "disagree": 7, "too_close_to_tell": 9}, "mean_difference": -0.24, "mean_absolute_difference_as_percent_of_the_mean_size": 6.4, "mean_absolute_difference_in_changes_between_members_as_percent_of_their_mean_size": 11.1}}}, {"quantity": "the migration barrier of the guest and a vacancy as a pair, along the easiest direction, in eV"}, {"quantity": "the activation energy at a fixed concentration of vacancies, in eV"}, {"quantity": "the binding energy of the lowest pair of the guest and a vacancy, positive where they attract, in eV"}]}